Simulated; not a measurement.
{"formula": "Y5Ni2Al", "space_group": "I4/mcm", "property": "relaxed structure and formation energy", "method": {"name": "r²SCAN", "program": "dft", "known_error": "On alloys and other crystals with few anions or none in our tests, it missed measured formation enthalpies by 0.05 eV per atom and volumes by 1.5% on average. Its competing phases and elements may have used any of our builds. Put on one zero, their energies agreed within 0.13 meV per atom in nine of ten, but about one magnetic run in fifty ended in another state."}, "notes": ["A learned potential took the relaxation's first steps, and DFT finished it. No distortion of lower symmetry was looked for, except any that an order of spins or orbitals brings, so the crystal may be unstable against one.", "The hull is built from a list of measured and predicted phases of these elements, in the same method. Most of those were relaxed by a learned potential and then loosely by DFT, which in a few left the potential's cell as it was.", "In our tests the cohesive energies of 22 transition metals missed by 0.4 eV per atom on average, and a compound carries its elements' errors in proportion.", "The states at the Fermi level are averaged over about 0.1 eV.", "A label such as Y1 counts that element's sites, in the structure's order.", "The formation energy is relative to hcp Y (ferromagnetic in r²SCAN, unlike the real metal; the moments lower that metal by about 40 meV per Y atom), ferromagnetic fcc Ni and fcc Al.", "Our list of phases has no other structure of this formula, so none was compared."], "caution": "Some of these results are doubtful; see the notes after them.", "structure": {"cell": {"a": 7.652, "c": 13.205}, "sites": [["Y", "4c", 0, 0, 0], ["Y", "16l", 0.1612, 0.6612, 0.138], ["Ni", "8h", 0.3757, 0.8757, 0], ["Al", "4a", 0, 0, 0.25]], "relaxed_in": "r²SCAN", "before_relaxation": {"source": "a calculated one from the Alexandria database", "space_group": "I4/mcm", "cell": {"a": 7.651, "c": 13.283}, "sites": [["Y", "4c", 0, 0, 0], ["Y", "16l", 0.1622, 0.6622, 0.1385], ["Ni", "8h", 0.3757, 0.8757, 0], ["Al", "4a", 0, 0, 0.25]]}}, "values": {"formation_energy_eV_per_atom": -0.302, "energy_above_hull_meV_per_atom": 33, "cohesive_energy_eV_per_atom": 4.49, "band_gap_eV": 0.0, "states_at_fermi_level_per_eV_per_atom": 0.91, "unenhanced_sommerfeld_coefficient_mJ_per_K2_per_mol_of_atoms": 2.13, "density_g_per_cm3": 5.06, "volume_Å3_per_atom": 24.16, "magnetic_order": "ferromagnetic", "kind_of_order_is_decided_in_this_method": true, "net_moment_μB_per_formula_unit": 0.41, "dimensions_of_bonding": 3, "is_polar": false, "nearest_neighbours_Å": {"Ni–Ni": 2.69, "Y–Ni": 2.86, "Y–Al": 3.23}, "neighbours": {"Y1": "4 Ni at 3.03 Å, 2 Al at 3.30 Å and 8 Y at 3.40 Å", "Y2": "3 Ni (2 at 2.86 and 1 at 2.95 Å), 2 Al at 3.23 Å and 5 Y at 3.40 to 3.64 Å", "Ni": "1 Ni at 2.69 Å and 8 Y (4 at 2.86, 2 at 2.95 and 2 at 3.03 Å)", "Al": "10 Y (8 at 3.23 and 2 at 3.30 Å)"}, "lowest_mixture_of_other_formulas": [{"formula": "Y6Ni2Al", "space_group": "Immm", "share_of_atoms": 0.844, "formation_energy_eV_per_atom": -0.301, "structure_is_from": "Alexandria"}, {"formula": "Y2Ni2Al", "space_group": "Immm", "share_of_atoms": 0.156, "formation_energy_eV_per_atom": -0.519, "structure_is_from": "the Materials Project"}], "energy_above_that_mixture_meV_per_atom": 33}, "notes_on_the_results": {"notes": ["The relaxed crystal is itself among the listed phases, one from Alexandria.", "DFT often gives a metal weak moments that the real one lacks, so this one's may not be real."]}, "run_times": {"relaxation_and_ground_state": ["The learned potential PET-OMat, first guess at the structure, which DFT may not use (16 atoms): 9 s on 4 vCPUs (Intel Xeon).", "r²SCAN single point, 3 runs (16 atoms): from 21 s (5×5×5 k-mesh, light settings) to 35 s (3×3×3 k-mesh, spin-polarised) on 4 vCPUs (Intel Xeon), summing to 86 s.", "r²SCAN single point, 8 runs (16 atoms, spin-polarised): from 7 s to 2.0 min (both of those: 5×5×5 k-mesh, light settings) on 16 vCPUs, summing to 5.0 min.", "r²SCAN relaxation (16 atoms, 5×5×5 k-mesh, spin-polarised, 4 steps): 31 s on 16 vCPUs (Intel Xeon).", "r²SCAN single point with band energies (16 atoms, 245 k-points, bands at 70 k-points, spin-polarised): 67 s on 16 vCPUs (Intel Xeon).", "Together these used 1.9 vCPU-hours."]}}